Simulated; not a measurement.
{"formula": "Fr2RbV3F12", "space_group": "R-3", "property": "refractive index and optical absorption", "method": {"name": "r²SCAN+U by independent particles, moved to HSE06's gap, without excitons, local fields, phonons or spin–orbit coupling", "program": "dft", "known_error": "We have no test on magnets, and in our tests on 54 other crystals with direct gaps over 1.2 eV, it missed the refractive index measured below the gap by 3% on average."}, "notes": ["In a magnet one shift for all transitions is crude, and those within an ion's own shell, which colour many such crystals, are missing.", "The onsets share the error of HSE06's gap. In our tests on 44 magnetic insulators of 3d metals, HSE06 missed the measured gap, mostly an edge of absorption, by 0.7 eV on average, and was usually too wide.", "Coordinates of k are in the reciprocal axes of the conventional cell.", "The remaining notes are on the crystal's structure and ground state.", "Nearly all the compounds of Fr from which the hull is built are copies of like elements' compounds, so a missing competing phase is likelier than usual.", "In our tests on five chlorides and bromides, the gap in r²SCAN with a U was up to 1.5 eV too narrow. We have tested no fluoride, whose gap may be several eV too narrow.", "r²SCAN+U can choose the wrong magnetic order, or give one to a crystal that really has none.", "With a U, an order of the d orbitals can distort a crystal far more than it really does."], "caution": "Some of these results are doubtful; see the notes after them.", "values": {"refractive_index_at_long_wavelengths": 1.54, "electronic_permittivity": 2.37, "refractive_index_at_589_nm": 1.56, "refractive_index_at_589_nm_by_polarisation": {"across c": 1.55, "along c": 1.58}, "birefringence_at_long_wavelengths": 0.045, "birefringence_at_589_nm": 0.039, "abbe_number": 34, "onset_of_direct_absorption_at_1_per_μm_eV": 3.35, "onset_above_band_gap_eV": 0.0, "onset_of_direct_absorption_at_10_per_μm_eV": 3.37, "direct_absorption_at_589_nm_per_μm": 0, "efficiency_of_an_ideal_solar_cell_0.5_μm_thick_by_direct_absorption_percent": 0.9}, "structure": {"cell": {"a": 7.541, "c": 19.19}, "sites": [["Fr", "6c", 0, 0, 0.386], ["Rb", "3a", 0, 0, 0], ["V", "9d", 0.5, 0, 0.5], ["F", "18f", 0.0386, 0.5169, 0.403], ["F", "18f", 0.08, 0.545, 0.8216]], "relaxed_in": "r²SCAN+U (U = 1 eV on V)", "starting_structure": "a guess, made by putting other elements into another crystal's structure, with its cell estimated from like compounds, by learned potentials and a fit to DFT's volumes"}, "ground_state": {"method": "r²SCAN+U", "program": "dft", "energy_above_hull_meV_per_atom": 0, "magnetic_order": "ferromagnetic", "kind_of_order_is_decided_in_this_method": false}, "notes_on_the_results": {"notes": ["Every transition is moved up by 1.55 eV, which makes the least direct gap 3.35 eV, as in HSE06. That is also its band gap.", "The transition across r²SCAN+U's least direct gap, at the zone-boundary point k = (0, 0, 1.5), is forbidden or nearly so: its Kane energy 2|p|²/m is under 0.01 eV. No transition at that point up to 3.0 eV higher has a mean Kane energy of 1 eV. But absorption is strong just above that gap, so the transition across the least direct gap doesn't describe the edge.", "Some polarisation reaches 1 per μm at 3.35 eV, but from 3.50 to 4.97 eV none does, and only at 6.84 eV do they all. By axis, it is first reached at 3.35 eV across c and 6.84 eV along c. In between, the strongest absorption falls back to 0.00 per μm, at 4.31 eV.", "Up to 10 eV, the mean ε₂, smoothed by 0.1 eV, has peaks of 0.16 at 5.4 eV, 1.1 at 7.1 eV and 1.0 at 8.4 eV.", "A weaker band lies below the main absorption, and the onset at 1 per μm may be either's.", "The remaining notes are on the crystal's structure and ground state.", "The crystal's structure is within 0.1 Å of space group R-3m.", "The crystal's relaxation began in space group R-3m with 18 atoms in the primitive cell, and didn't keep that symmetry.", "The magnetic order is undecided, since the lowest states are too close to rank with confidence."]}, "run_times": {"this_property": ["HSE06 single point with band energies (18 atoms, 3×3×3 k-mesh, bands at 3 k-points, spin-polarised): 47 s on 32 vCPUs (Intel Xeon).", "r²SCAN+U single point with independent-particle optics, 2 runs (18 atoms, 128 k-points, spin-polarised): 30 s (1 k-point for the optics, 43 empty bands) and 7.8 min (78 empty bands, k·p interpolation between the k-points) on 16 vCPUs.", "Together these used 2.6 vCPU-hours."]}}